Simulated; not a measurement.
{"formula": "Ag3BiTe4", "space_group": "Pmn2_1", "property": "plasma frequency and Fermi velocity", "method": {"name": "r²SCAN+rVV10", "program": "The DFT code and BoltzTraP2 26.3.1", "known_error": "In our tests on 28 metals, its plasma frequencies missed the measured ones by 13% in the median and were mostly too high, most of all in the magnets Fe and FeSn, at 1.7 and 2.6 times the measured."}, "notes": ["BoltzTraP2 interpolated the bands from 504 irreducible k-points. The sums over the Fermi surface are at 300 K, without spin–orbit coupling. The plasma frequency is Drude's, unscreened. All electrons are taken to have one mean free path λ, which isn't calculated. Correlations that make electrons heavier are left out."], "values": {"plasma_frequency_eV": 1.77, "rms_fermi_velocity_1e5_m_per_s": 2.49, "resistivity_times_mean_free_path_1e-16_ohm_m2": 40.8, "lowest_plasma_frequency_eV": 1.45, "highest_plasma_frequency_eV": 2.0, "resistivity_times_mean_free_path_along_best_axis_1e-16_ohm_m2": 33.3, "resistivity_times_mean_free_path_along_worst_axis_1e-16_ohm_m2": 62.5}, "structure": {"cell": {"a": 9.006, "b": 7.851, "c": 7.524}, "sites": [["Ag", "2a", 0, 0.1609, 0], ["Ag", "4b", 0.2467, 0.3288, 0.4908], ["Bi", "2a", 0, 0.8327, 0.4956], ["Te", "2a", 0, 0.1795, 0.6351], ["Te", "2a", 0, 0.8283, 0.1046], ["Te", "4b", 0.2365, 0.3457, 0.1273]], "relaxed_in": "r²SCAN+rVV10", "starting_structure": "a calculated one from the Alexandria database"}, "ground_state": {"method": "r²SCAN+rVV10", "program": "dft", "energy_above_hull_meV_per_atom": 148, "magnetic_order": "none"}, "notes_on_the_results": {"notes": ["The plasma frequency is 2.00 eV along c, 1.83 along a and 1.45 along b, with a root mean square of 1.77. On their own k-mesh, these sums have 0.65 states per eV and atom at the Fermi level.", "The resistivity times λ is 33.3 × 10⁻¹⁶ Ω m² along c, 36.4 along a and 62.5 along b, with a harmonic mean of 40.8.", "The remaining notes are on the crystal's structure and ground state.", "Another structure of this formula, one from Alexandria in space group C2/m, lies 104 meV per atom below the crystal."]}, "run_times": {"this_property": ["r²SCAN+rVV10 single point with band energies, 7 runs (16 atoms, 96 k-points): from 24 s (bands at 36 k-points) to 2.1 min (bands at 320 k-points) on 16 vCPUs (AMD EPYC), summing to 9.6 min.", "BoltzTraP2, band interpolation and Boltzmann transport, 4 runs (16 atoms, 6 bands): from 3 s (36 irreducible k-points) to 4 s (504 irreducible k-points) on 4 vCPUs (AMD EPYC), summing to 14 s.", "Together these used 2.6 vCPU-hours."]}}